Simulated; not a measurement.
{"material": "amorphous Hf₀.₉Y₀.₁O₁.₉₅ on Ge", "family": "amorphous insulators on silicon, germanium and other cubic channels", "design": {"channel": "Ge", "host": "Hf", "guest": "Y", "share": 0.1, "nitrogen": 0}, "what": "one cell of amorphous Hf₀.₉Y₀.₁O₁.₉₅", "formula": "Hf32Y4O70", "method": "Quenched from the melt with the learned potential PET-MAD, which also gave the vibrations, and relaxed with its cell in r²SCAN (our DFT code). The gap with vibrations is from one snapshot, so its difference from the gap at rest is noisy. A gap is at Γ. It passes over one filled level for every 20 anions, and up to as many empty ones that are spread over fewer than ten atoms. The optical permittivity is from r²SCAN in VASP.", "check_against_measurements": {"summary": "This method failed its check, against internal photoemission from one group on 12 channels and photoemission from seven groups on silicon. Between channels, a change in the insulator's conduction edge over the channel's valence edge was 0.68 eV off (root mean square), where 0.5 was allowed and predicting no change gives 0.70. A change of insulator was 0.69 eV off for electrons, against 0.64, and 0.87 for holes, against 0.92. Without silica, both were about twice as far off as predicting no change. Against internal photoemission, the conduction edges of insulators other than silica lay 0.5 eV too low on silicon, on average, and 0.5 eV too high on germanium. Barriers for holes were 0.7 eV too high on average, and Al₂O₃'s and HfO₂'s on silicon 0.9 to 2.3 eV too high. Nine of the alloy channels weren't compared, SiGe among them. The channel's gap, which the barrier for electrons subtracts, is unchecked, as are the density, the permittivity and the bonds.", "properties": {}}, "caveats": ["By our own rule, a cell is partly crystallised if its cations' strongest Bragg peak is over half a perfect crystal's. Glassy ones have 0.15 to 0.4 of it, and some lie between.", "The hybrid's gaps of these glasses can miss those of real films by about 2 eV either way. Silica's is 9.9 eV against a measured 8.9 (Afanas'ev and Stesmans, 2000)."], "quench_ps": 13.8, "partly_crystallised": false, "density_g_cm3": 8.524, "optical_permittivity_zz": 4.119, "gap_ev": {"r2scan": 4.69, "hse06": 5.793, "dielectric_dependent_pbe0": 6.488, "dielectric_dependent_pbe0_with_vibrations": 6.27}, "cations": {"Hf": {"anions_around": 6.219, "median_bond_angstrom": 2.106}, "Y": {"anions_around": 7.25, "median_bond_angstrom": 2.376}}, "largest_force_left_ev_angstrom": 0.049, "structure_from_learned_potential": {"lattice_angstrom": [[11.21, 0.0, 0.0], [0.0, 11.21, 0.0], [0.0, 0.0, 11.21]], "sites_fractional": [["Hf", 0.5086, 0.2976, 0.2057], ["O", 0.8231, 0.5028, 0.3777], ["O", 0.3, 0.6357, 0.6974], ["Hf", 0.8237, 0.9628, 0.9212], ["O", 0.4391, 0.7359, 0.5535], ["O", 0.8726, 0.0802, 0.2309], ["O", 0.3339, 0.3072, 0.8867], ["Y", 0.2558, 0.6291, 0.4986], ["O", 0.9522, 0.655, 0.0136], ["O", 0.8933, 0.0366, 0.7635], ["O", 0.1976, 0.9716, 0.7767], ["O", 0.424, 0.052, 0.8755], ["O", 0.8584, 0.5938, 0.627], ["O", 0.4781, 0.4506, 0.1046], ["Hf", 0.7049, 0.0474, 0.3038], ["Hf", 0.0604, 0.8053, 0.4309], ["Y", 0.241, 0.4659, 0.78], ["O", 0.6646, 0.6517, 0.7602], ["Hf", 0.5569, 0.9715, 0.7548], ["Hf", 0.1488, 0.2672, 0.5573], ["O", 0.6194, 0.3783, 0.8271], ["Hf", 0.4981, 0.6318, 0.6972], ["Hf", 0.1993, 0.283, 0.0173], ["O", 0.5753, 0.4196, 0.3358], ["O", 0.2675, 0.7933, 0.8949], ["O", 0.0645, 0.613, 0.4467], ["O", 0.6573, 0.1241, 0.6956], ["Hf", 0.0002, 0.4612, 0.3738], ["O", 0.7089, 0.6583, 0.2133], ["O", 0.6061, 0.693, 0.9996], ["O", 0.1385, 0.2148, 0.382], ["O", 0.1017, 0.1859, 0.154], ["Hf", 0.9798, 0.7982, 0.1084], ["Hf", 0.3172, 0.8495, 0.2263], ["O", 0.4879, 0.8012, 0.2895], ["Y", 0.4261, 0.1077, 0.4942], ["O", 0.5432, 0.2343, 0.0319], ["O", 0.6465, 0.9827, 0.9103], ["O", 0.7677, 0.3305, 0.5856], ["Hf", 0.7985, 0.6851, 0.3568], ["Hf", 0.6271, 0.8048, 0.1552], ["O", 0.1472, 0.2563, 0.7448], ["Hf", 0.9257, 0.2318, 0.1281], ["Hf", 0.7648, 0.6688, 0.9161], ["Hf", 0.1891, 0.9409, 0.968], ["Y", 0.284, 0.5138, 0.184], ["O", 0.2531, 0.1288, 0.5849], ["Hf", 0.9093, 0.4464, 0.694], ["O", 0.3724, 0.2596, 0.3693], ["O", 0.0513, 0.4888, 0.794], ["Hf", 0.2641, 0.1446, 0.2556], ["Hf", 0.7849, 0.7514, 0.639], ["Hf", 0.4903, 0.3837, 0.9413], ["O", 0.7161, 0.8585, 0.324], ["Hf", 0.9779, 0.1214, 0.382], ["O", 0.008, 0.9278, 0.9708], ["O", 0.8, 0.8297, 0.0511], ["O", 0.357, 0.5265, 0.3656], ["O", 0.3126, 0.9971, 0.344], ["O", 0.4362, 0.2238, 0.6815], ["O", 0.6753, 0.6908, 0.4935], ["O", 0.5732, 0.0055, 0.4267], ["O", 0.177, 0.1256, 0.9246], ["O", 0.5132, 0.4697, 0.614], ["O", 0.8788, 0.1266, 0.9824], ["O", 0.9523, 0.7469, 0.2758], ["O", 0.5716, 0.264, 0.4916], ["O", 0.4537, 0.1253, 0.2097], ["O", 0.6474, 0.8788, 0.628], ["Hf", 0.9849, 0.481, 0.9783], ["O", 0.7979, 0.1197, 0.4528], ["O", 0.4658, 0.8665, 0.0645], ["O", 0.892, 0.8021, 0.5039], ["O", 0.1543, 0.8358, 0.1198], ["O", 0.0128, 0.3949, 0.5468], ["O", 0.1043, 0.4681, 0.2367], ["O", 0.8846, 0.4013, 0.1014], ["O", 0.054, 0.9666, 0.3624], ["O", 0.8967, 0.2692, 0.756], ["O", 0.9089, 0.294, 0.3232], ["O", 0.1745, 0.8056, 0.5745], ["O", 0.6739, 0.2268, 0.2601], ["O", 0.2951, 0.0177, 0.1016], ["O", 0.9981, 0.1483, 0.5623], ["Hf", 0.4225, 0.716, 0.9641], ["Hf", 0.7273, 0.3374, 0.3968], ["O", 0.8277, 0.8042, 0.8141], ["O", 0.838, 0.5099, 0.8705], ["O", 0.3113, 0.3016, 0.154], ["O", 0.4055, 0.9736, 0.6511], ["Hf", 0.4352, 0.4024, 0.4612], ["O", 0.2239, 0.7571, 0.3421], ["Hf", 0.4939, 0.0509, 0.0478], ["Hf", 0.5952, 0.2995, 0.6727], ["Hf", 0.5638, 0.828, 0.4543], ["Hf", 0.2928, 0.834, 0.7071], ["O", 0.1806, 0.4635, 0.9937], ["O", 0.0233, 0.2954, 0.9656], ["O", 0.4308, 0.5524, 0.8649], ["O", 0.3396, 0.6839, 0.1162], ["Hf", 0.8288, 0.1501, 0.6314], ["O", 0.268, 0.4122, 0.5686], ["O", 0.4708, 0.7973, 0.7928], ["Hf", 0.2972, 0.1328, 0.7625], ["Hf", 0.0069, 0.1608, 0.8428], ["O", 0.6405, 0.9923, 0.1451]]}, "structure_after_r2scan": {"lattice_angstrom": [[11.176, -0.237, 0.234], [-0.237, 11.187, -0.195], [0.234, -0.195, 11.213]], "sites_fractional": [["Hf", 0.5208, 0.3001, 0.1979], ["O", 0.8226, 0.5028, 0.3777], ["O", 0.2945, 0.6319, 0.6997], ["Hf", 0.8221, 0.958, 0.9255], ["O", 0.4347, 0.7327, 0.5542], ["O", 0.8773, 0.0694, 0.2292], ["O", 0.3341, 0.302, 0.8864], ["Y", 0.2497, 0.6199, 0.5008], ["O", 0.0094, 0.6571, 0.0361], ["O", 0.8842, 0.0405, 0.7658], ["O", 0.2027, 0.9701, 0.775], ["O", 0.425, 0.0558, 0.8674], ["O", 0.8524, 0.5899, 0.6382], ["O", 0.4897, 0.4542, 0.1043], ["Hf", 0.7046, 0.0442, 0.2977], ["Hf", 0.0619, 0.8009, 0.4362], ["Y", 0.2401, 0.4589, 0.7857], ["O", 0.6535, 0.6522, 0.7592], ["Hf", 0.556, 0.9753, 0.7507], ["Hf", 0.151, 0.2627, 0.5559], ["O", 0.6193, 0.3883, 0.822], ["Hf", 0.4894, 0.6312, 0.6943], ["Hf", 0.1982, 0.278, 0.0235], ["O", 0.5848, 0.4172, 0.3314], ["O", 0.2613, 0.7999, 0.8958], ["O", 0.0573, 0.6146, 0.4591], ["O", 0.6501, 0.1302, 0.6946], ["Hf", 0.9989, 0.4595, 0.3856], ["O", 0.7033, 0.6532, 0.2045], ["O", 0.5892, 0.6994, 0.9989], ["O", 0.1422, 0.2061, 0.3816], ["O", 0.0959, 0.1888, 0.1581], ["Hf", 0.9851, 0.8059, 0.1151], ["Hf", 0.3141, 0.8406, 0.2293], ["O", 0.4838, 0.7944, 0.292], ["Y", 0.4239, 0.1061, 0.4873], ["O", 0.5482, 0.2376, 0.0219], ["O", 0.6436, 0.9796, 0.9066], ["O", 0.7719, 0.3266, 0.5828], ["Hf", 0.7926, 0.6798, 0.3454], ["Hf", 0.6182, 0.7986, 0.1577], ["O", 0.1468, 0.2618, 0.7429], ["Hf", 0.9209, 0.2345, 0.1352], ["Hf", 0.7473, 0.6713, 0.9089], ["Hf", 0.1876, 0.9533, 0.9658], ["Y", 0.2941, 0.5114, 0.1905], ["O", 0.2499, 0.1249, 0.5842], ["Hf", 0.9129, 0.4491, 0.701], ["O", 0.3753, 0.2588, 0.3671], ["O", 0.052, 0.4898, 0.8025], ["Hf", 0.2687, 0.1473, 0.2495], ["Hf", 0.7812, 0.7478, 0.6358], ["Hf", 0.489, 0.3859, 0.9406], ["O", 0.7153, 0.8553, 0.3208], ["Hf", 0.979, 0.1126, 0.3791], ["O", 0.0063, 0.9291, 0.9738], ["O", 0.8028, 0.8131, 0.0436], ["O", 0.3697, 0.5281, 0.3691], ["O", 0.3111, 0.9975, 0.3303], ["O", 0.434, 0.228, 0.6741], ["O", 0.6721, 0.6869, 0.4903], ["O", 0.5699, 0.0015, 0.4227], ["O", 0.1615, 0.1295, 0.9145], ["O", 0.5173, 0.4696, 0.6115], ["O", 0.8721, 0.1265, 0.9876], ["O", 0.9544, 0.7412, 0.2787], ["O", 0.5741, 0.2633, 0.485], ["O", 0.466, 0.1266, 0.2068], ["O", 0.651, 0.8797, 0.6231], ["Hf", 0.9883, 0.4871, 0.9883], ["O", 0.7969, 0.1081, 0.4526], ["O", 0.448, 0.8727, 0.0719], ["O", 0.8927, 0.8009, 0.5066], ["O", 0.1596, 0.8638, 0.1276], ["O", 0.0199, 0.3966, 0.5543], ["O", 0.1226, 0.4582, 0.2638], ["O", 0.8908, 0.4079, 0.1195], ["O", 0.0534, 0.9595, 0.3638], ["O", 0.8898, 0.2746, 0.759], ["O", 0.9117, 0.2891, 0.3304], ["O", 0.1773, 0.8021, 0.575], ["O", 0.6898, 0.2256, 0.2478], ["O", 0.2975, 0.0604, 0.0773], ["O", 0.9953, 0.149, 0.5609], ["Hf", 0.4083, 0.7231, 0.96], ["Hf", 0.7304, 0.3354, 0.3936], ["O", 0.8246, 0.8043, 0.8093], ["O", 0.8405, 0.5239, 0.8904], ["O", 0.3198, 0.3037, 0.1526], ["O", 0.4103, 0.9712, 0.6421], ["Hf", 0.4387, 0.4035, 0.4586], ["O", 0.2228, 0.7426, 0.3423], ["Hf", 0.4964, 0.0528, 0.0388], ["Hf", 0.5959, 0.3052, 0.6665], ["Hf", 0.5655, 0.826, 0.4571], ["Hf", 0.2935, 0.8319, 0.7049], ["O", 0.1856, 0.4572, 0.0017], ["O", 0.0208, 0.2983, 0.9742], ["O", 0.4234, 0.5527, 0.8642], ["O", 0.3268, 0.6809, 0.1122], ["Hf", 0.8247, 0.149, 0.6306], ["O", 0.272, 0.4109, 0.5662], ["O", 0.4673, 0.7996, 0.7898], ["Hf", 0.295, 0.1361, 0.7598], ["Hf", 0.9964, 0.1708, 0.8438], ["O", 0.6433, 0.9832, 0.1387]]}, "run_times": ["r²SCAN and HSE06 on the channel's crystal in our DFT code (8 atoms): 44 s on 16 vCPUs (Intel Xeon).", "melt, quench and vibrations of the glass with PET-MAD, 6 runs (106 atoms): 2,317 to 2,906 s each on 4 vCPUs (AMD EPYC).", "r²SCAN relaxation of the glass in our DFT code, 6 runs (106 atoms): 122 to 735 s each on 16 vCPUs (AMD EPYC, Intel Xeon).", "levels of the glass in our DFT code, once with HSE06 and twice with dielectric-dependent PBE0, 6 runs (106 atoms): 489 to 1,132 s each on 16 vCPUs (AMD EPYC, Intel Xeon).", "melt and quench of the insulator on the channel with PET-MAD, 10 runs (225 atoms): 771 to 1,167 s each on 16 vCPUs (AMD EPYC, Intel Xeon).", "r²SCAN relaxation of the stack in our DFT code, 10 runs (225 atoms): 442 to 1,958 s each on 16 vCPUs (AMD EPYC, Intel Xeon)."]}